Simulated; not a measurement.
{"formula": "Hf3Au2Ga4", "space_group": "C2/m", "property": "plasma frequency and Fermi velocity", "method": {"name": "r²SCAN", "program": "The DFT code and BoltzTraP2 26.3.1", "known_error": "In our tests on 28 metals, its plasma frequencies missed the measured ones by 13% in the median and were mostly too high, most of all in the magnets Fe and FeSn, at 1.7 and 2.6 times the measured."}, "notes": ["BoltzTraP2 interpolated the bands from 988 irreducible k-points. The sums over the Fermi surface are at 300 K, without spin–orbit coupling. The plasma frequency is Drude's, unscreened. All electrons are taken to have one mean free path λ, which isn't calculated. Correlations that make electrons heavier are left out."], "structure": {"cell": {"a": 9.865, "b": 4.391, "c": 8.22, "beta": 117.44}, "sites": [["Hf", "2a", 0, 0, 0], ["Hf", "4i", 0.3397, 0, 0.3255], ["Au", "4i", 0.3761, 0, 0.7128], ["Ga", "4i", 0.063, 0, 0.3972], ["Ga", "4i", 0.2761, 0, 0.9464]], "relaxed_in": "r²SCAN", "starting_structure": "a calculated one from the Alexandria database"}, "values": {"plasma_frequency_eV": 3.65, "rms_fermi_velocity_1e5_m_per_s": 4.69, "resistivity_times_mean_free_path_1e-16_ohm_m2": 18.6, "lowest_plasma_frequency_eV": 2.89, "highest_plasma_frequency_eV": 4.7, "resistivity_times_mean_free_path_along_best_axis_1e-16_ohm_m2": 12.6, "resistivity_times_mean_free_path_along_worst_axis_1e-16_ohm_m2": 26.0}, "ground_state": {"method": "r²SCAN", "program": "dft", "energy_above_hull_meV_per_atom": 59, "magnetic_order": "none"}, "notes_on_the_results": {"notes": ["The plasma frequency is 4.70 eV at 17° from the normal to the bc plane, 3.07 along b and 2.89 at 17° from c, with a root mean square of 3.65. On their own k-mesh, these sums have 0.41 states per eV and atom at the Fermi level.", "The resistivity times λ is 12.6 × 10⁻¹⁶ Ω m² at 17° from the normal to the bc plane, 23.0 along b and 26.0 at 17° from c, with a harmonic mean of 18.6."]}, "run_times": {"this_property": ["r²SCAN single point with band energies, 5 runs (9 atoms, 288 k-points): from 11 s (bands at 414 k-points) to 31 s (bands at 320 k-points) on 16 vCPUs, summing to 1.9 min.", "BoltzTraP2, band interpolation and Boltzmann transport, 3 runs (9 atoms, 4 bands): from 3 s (414 irreducible k-points) to 6 s (988 irreducible k-points) on 4 vCPUs (AMD EPYC), summing to 13 s.", "Together these used 31 vCPU-minutes."]}}